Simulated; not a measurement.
{"formula": "NaCl", "space_group": "Fm-3m", "property": "the elastic constants, and the bulk, shear and Young's moduli, in a hybrid", "method": {"name": "small strains in a hybrid, starting from the crystal as relaxed in r²SCANh", "program": "dft", "run_in": "r²SCANh", "as_run": ["The DFT code strained the relaxed crystal in r²SCANh. Its stresses are corrected for a coarse k-mesh by runs of r²SCAN."], "in_general": "The crystal is strained slightly along each independent direction, in the hybrid that relaxed it and its own magnetic order. Each cell's atoms are relaxed on a coarse k-mesh, and r²SCAN's change of stress on a fine one corrects for that, except in a magnetic or correlated insulator, or where a strain nearly closes r²SCAN's gap. The moduli are Hill's means at 0 K. The DFT code relaxes the crystal and each strained cell's atoms, and gives the stresses. Our own scripts combine them and fit the constants."}, "notes": ["The DFT code strained the relaxed crystal in r²SCANh. Its stresses are corrected for a coarse k-mesh by runs of r²SCAN."], "structure": {"cell": {"a": 5.606}, "sites": [["Na", "4a", 0, 0, 0], ["Cl", "4b", 0.5, 0.5, 0.5]], "relaxed_in": "r²SCANh", "starting_structure": "a measured one from the Crystallography Open Database"}, "values": {"bulk_modulus_in_GPa": 27, "shear_modulus_in_GPa": 17, "Young's_modulus_in_GPa": 42}, "notes_on_the_results": {"notes": ["Elastic constants in GPa (atoms relaxed under strains of about 1%): C₁₁ = 58.9, C₁₂ = 11.6, C₄₄ = 13.7.", "A polycrystal, by Hill's mean: bulk modulus 27.4 GPa, shear modulus 17.1 GPa, Young's modulus 42.5 GPa, Poisson's ratio 0.24.", "Held at the hybrid's lattice and not its own, and with its atoms relaxed, r²SCAN gives a bulk modulus of 27.7 GPa and a shear modulus of 17.2 GPa."]}, "run_times": {"this_calculation": ["r²SCAN relaxation in a fixed cell for the elastic constants, 3 runs (2 atoms, 432 k-points, 1 step): 2 to 4 s each on 4 vCPUs, summing to 9 s.", "r²SCANh relaxation in a fixed cell for the elastic constants, 2 runs (2 atoms, 4×4×4 k-mesh, 1 step): 3 to 6 s each on 16 vCPUs.", "r²SCAN single point for the elastic constants, 4 runs (2 atoms): from 1 s (4×4×4 k-mesh) to 3 s (432 k-points) on 4 vCPUs (AMD EPYC), summing to 7 s.", "Together these used 3.5 vCPU-minutes."]}}